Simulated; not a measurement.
{"material": "amorphous Si₀.₈Zr₀.₂O₂ on monolayer MoS₂", "family": "amorphous insulators on monolayer channels", "design": {"channel": "MoS2", "host": "Si", "guest": "Zr", "share": 0.2, "nitrogen": 0}, "what": "one cell of amorphous Si₀.₈Zr₀.₂O₂", "formula": "Zr7O70Si28", "method": "Quenched from the melt with the learned potential PET-MAD, which also gave the vibrations, and relaxed with its cell in r²SCAN (our DFT code). The gap with vibrations is from one snapshot, so its difference from the gap at rest is noisy. A gap is at Γ. It passes over one filled level for every 20 anions, and up to as many empty ones that are spread over fewer than ten atoms. The optical permittivity is from r²SCAN in VASP.", "check_against_measurements": {"summary": "This method failed its check, against 20 barriers for holes by photoemission on MoS₂ and WS₂ of one or more layers. A change of insulator was 1.31 eV off (root mean square), where 0.5 was allowed and predicting no change gives 1.28. The values were 1.0 eV off, and the worst, one each of TiO₂ and ZnO, 2.5 eV. Three changes of channel on silica were 0.95 eV off, against 0.57. Six conduction edges by internal photoemission were from 0.4 eV too low to 1.4 eV too high. These figures are from before hydrogen was tethered to the anions in the melt. The channel's gap, which the barrier for electrons subtracts, is unchecked, as are the density, the permittivity and the bonds.", "properties": {}}, "caveats": ["By our own rule, a cell is partly crystallised if its cations' strongest Bragg peak is over half a perfect crystal's. Glassy ones have 0.15 to 0.4 of it, and some lie between.", "The hybrid's gaps of these glasses can miss those of real films by about 2 eV either way. Silica's is 9.9 eV against a measured 8.9 (Afanas'ev and Stesmans, 2000)."], "quench_ps": 13.8, "partly_crystallised": false, "density_g_cm3": 2.578, "optical_permittivity_zz": 2.361, "gap_ev": {"r2scan": 5.688, "hse06": 6.38, "dielectric_dependent_pbe0": 8.945, "dielectric_dependent_pbe0_with_vibrations": 8.68}, "cations": {"Si": {"anions_around": 4.036, "median_bond_angstrom": 1.62}, "Zr": {"anions_around": 5.286, "median_bond_angstrom": 2.028}}, "largest_force_left_ev_angstrom": 0.045, "structure_from_learned_potential": {"lattice_angstrom": [[11.798, 0.0, 0.0], [0.0, 11.798, 0.0], [0.0, 0.0, 11.798]], "sites_fractional": [["O", 0.2549, 0.2251, 0.0544], ["Si", 0.0808, 0.1599, 0.54], ["Si", 0.5399, 0.0547, 0.1278], ["O", 0.7389, 0.4925, 0.8351], ["Si", 0.4321, 0.9812, 0.9103], ["O", 0.659, 0.5928, 0.017], ["O", 0.4742, 0.3295, 0.1926], ["Si", 0.3261, 0.23, 0.5157], ["O", 0.2964, 0.575, 0.6011], ["O", 0.4887, 0.4577, 0.4492], ["Si", 0.0318, 0.9318, 0.6169], ["O", 0.2621, 0.5722, 0.8189], ["O", 0.7357, 0.7879, 0.5459], ["Si", 0.4458, 0.7423, 0.8713], ["O", 0.0229, 0.642, 0.5199], ["O", 0.2053, 0.1105, 0.2784], ["O", 0.1402, 0.035, 0.0831], ["O", 0.1834, 0.64, 0.0237], ["O", 0.1124, 0.8527, 0.5427], ["Si", 0.0538, 0.1144, 0.7747], ["O", 0.6121, 0.1914, 0.4314], ["O", 0.6237, 0.9828, 0.2102], ["Si", 0.2382, 0.4641, 0.5434], ["O", 0.9897, 0.0985, 0.2535], ["O", 0.8521, 0.2003, 0.9993], ["O", 0.7107, 0.0917, 0.8504], ["O", 0.0874, 0.9872, 0.7316], ["Zr", 0.4359, 0.7005, 0.1821], ["O", 0.5099, 0.0126, 0.8014], ["O", 0.4322, 0.1562, 0.5626], ["O", 0.7237, 0.5178, 0.6115], ["Si", 0.665, 0.727, 0.9988], ["Zr", 0.1452, 0.7635, 0.1379], ["Zr", 0.3799, 0.4787, 0.3113], ["O", 0.5789, 0.7621, 0.8992], ["O", 0.0316, 0.2359, 0.4372], ["O", 0.7113, 0.3882, 0.4364], ["O", 0.7042, 0.9003, 0.7379], ["Zr", 0.3301, 0.2122, 0.2343], ["O", 0.3777, 0.8577, 0.8916], ["Si", 0.209, 0.11, 0.9892], ["O", 0.5167, 0.9762, 0.0181], ["O", 0.2422, 0.4836, 0.4098], ["O", 0.6325, 0.0743, 0.6291], ["O", 0.7904, 0.7724, 0.9771], ["O", 0.1024, 0.9015, 0.2643], ["Si", 0.5682, 0.1746, 0.5623], ["Si", 0.7184, 0.4771, 0.9746], ["O", 0.2862, 0.4399, 0.9856], ["O", 0.5964, 0.1717, 0.0842], ["Si", 0.2152, 0.3614, 0.0705], ["Si", 0.783, 0.4948, 0.4802], ["O", 0.8232, 0.1944, 0.3762], ["O", 0.0084, 0.0423, 0.5348], ["Si", 0.8768, 0.8617, 0.0414], ["Zr", 0.0567, 0.7659, 0.4058], ["O", 0.2497, 0.372, 0.2025], ["Si", 0.9518, 0.2091, 0.3282], ["O", 0.4604, 0.4924, 0.7239], ["O", 0.6889, 0.3018, 0.2354], ["Si", 0.7079, 0.2664, 0.3671], ["Zr", 0.5522, 0.4429, 0.5946], ["O", 0.9278, 0.5294, 0.7004], ["O", 0.0682, 0.2043, 0.6709], ["O", 0.7621, 0.61, 0.4115], ["Si", 0.7977, 0.5599, 0.7299], ["Si", 0.6879, 0.8635, 0.2102], ["O", 0.9105, 0.4556, 0.4968], ["O", 0.8148, 0.8762, 0.1651], ["Si", 0.835, 0.0973, 0.9104], ["O", 0.4239, 0.7039, 0.7422], ["O", 0.8652, 0.9795, 0.9729], ["Si", 0.1092, 0.032, 0.2234], ["Si", 0.9995, 0.5237, 0.5795], ["O", 0.402, 0.6484, 0.9636], ["Si", 0.64, 0.0207, 0.7559], ["Si", 0.7707, 0.749, 0.4196], ["Si", 0.2798, 0.5743, 0.9565], ["O", 0.4264, 0.0814, 0.1943], ["O", 0.4276, 0.6474, 0.335], ["O", 0.5935, 0.2892, 0.6322], ["O", 0.1276, 0.1466, 0.8857], ["Si", 0.5936, 0.3006, 0.1331], ["O", 0.115, 0.6784, 0.2755], ["O", 0.0017, 0.8161, 0.054], ["Si", 0.7877, 0.8163, 0.6699], ["O", 0.9133, 0.8693, 0.6553], ["O", 0.8414, 0.4605, 0.0297], ["O", 0.3567, 0.2706, 0.3885], ["O", 0.6794, 0.8025, 0.3315], ["Si", 0.3578, 0.5838, 0.7219], ["O", 0.3239, 0.06, 0.9351], ["O", 0.3076, 0.3492, 0.5846], ["O", 0.8939, 0.7926, 0.3854], ["O", 0.6145, 0.7753, 0.1234], ["O", 0.9473, 0.3153, 0.242], ["O", 0.6363, 0.378, 0.025], ["O", 0.3896, 0.5483, 0.1542], ["Zr", 0.9272, 0.3271, 0.0781], ["O", 0.1115, 0.449, 0.5952], ["O", 0.9215, 0.1173, 0.8065], ["O", 0.2166, 0.1489, 0.5224], ["O", 0.7856, 0.6955, 0.7391], ["O", 0.3101, 0.802, 0.1542], ["O", 0.0831, 0.363, 0.0383]]}, "structure_after_r2scan": {"lattice_angstrom": [[11.849, -0.018, 0.096], [-0.018, 12.05, 0.192], [0.096, 0.192, 11.482]], "sites_fractional": [["O", 0.2575, 0.213, 0.0511], ["Si", 0.0852, 0.1601, 0.5359], ["Si", 0.5405, 0.062, 0.1282], ["O", 0.7304, 0.4992, 0.8335], ["Si", 0.4274, 0.9782, 0.9084], ["O", 0.6695, 0.6013, 0.023], ["O", 0.4703, 0.3341, 0.1941], ["Si", 0.3267, 0.2334, 0.5243], ["O", 0.2951, 0.5682, 0.6137], ["O", 0.4838, 0.4449, 0.4527], ["Si", 0.0273, 0.9355, 0.6156], ["O", 0.281, 0.574, 0.8437], ["O", 0.7279, 0.7846, 0.5448], ["Si", 0.4535, 0.7417, 0.869], ["O", 0.0234, 0.6474, 0.5284], ["O", 0.2035, 0.0995, 0.2851], ["O", 0.1384, 0.0303, 0.0854], ["O", 0.1892, 0.6403, 0.0308], ["O", 0.1097, 0.857, 0.5452], ["Si", 0.0455, 0.1148, 0.7739], ["O", 0.6116, 0.2038, 0.4341], ["O", 0.6334, 0.9889, 0.1988], ["Si", 0.2394, 0.4632, 0.5502], ["O", 0.9886, 0.0989, 0.2557], ["O", 0.8416, 0.1962, 0.002], ["O", 0.7062, 0.08, 0.858], ["O", 0.0747, 0.9888, 0.7352], ["Zr", 0.4367, 0.6944, 0.1642], ["O", 0.5078, 0.0085, 0.7968], ["O", 0.4343, 0.1653, 0.5739], ["O", 0.7264, 0.5243, 0.6065], ["Si", 0.6722, 0.7325, 0.9922], ["Zr", 0.1471, 0.7604, 0.1375], ["Zr", 0.3806, 0.4633, 0.3033], ["O", 0.5874, 0.7627, 0.8883], ["O", 0.0383, 0.2378, 0.4304], ["O", 0.7164, 0.3959, 0.4316], ["O", 0.7018, 0.9003, 0.7343], ["Zr", 0.3252, 0.2026, 0.2411], ["O", 0.3844, 0.8523, 0.8966], ["Si", 0.2054, 0.1042, 0.9855], ["O", 0.5055, 0.9871, 0.0208], ["O", 0.2512, 0.4843, 0.4121], ["O", 0.6376, 0.0818, 0.63], ["O", 0.7963, 0.7801, 0.9677], ["O", 0.097, 0.8996, 0.2687], ["Si", 0.5699, 0.1835, 0.5696], ["Si", 0.7166, 0.4843, 0.9763], ["O", 0.2861, 0.4278, 0.9869], ["O", 0.5893, 0.1811, 0.0808], ["Si", 0.2124, 0.345, 0.0665], ["Si", 0.7864, 0.5018, 0.4729], ["O", 0.8244, 0.2014, 0.3822], ["O", 0.0124, 0.0457, 0.5288], ["Si", 0.8823, 0.862, 0.0373], ["Zr", 0.052, 0.7712, 0.4088], ["O", 0.2418, 0.3541, 0.2031], ["Si", 0.9521, 0.2094, 0.3271], ["O", 0.4675, 0.494, 0.7279], ["O", 0.6885, 0.304, 0.2318], ["Si", 0.7111, 0.2744, 0.3682], ["Zr", 0.5572, 0.444, 0.5958], ["O", 0.9245, 0.5262, 0.7034], ["O", 0.0666, 0.2041, 0.6672], ["O", 0.7615, 0.6155, 0.4016], ["Si", 0.7964, 0.5643, 0.7271], ["Si", 0.6871, 0.8673, 0.2031], ["O", 0.914, 0.4663, 0.4898], ["O", 0.8164, 0.8719, 0.1625], ["Si", 0.831, 0.0961, 0.9122], ["O", 0.4286, 0.7015, 0.7402], ["O", 0.8763, 0.9823, 0.972], ["Si", 0.1048, 0.0284, 0.2279], ["Si", 0.9996, 0.5262, 0.5805], ["O", 0.4201, 0.6516, 0.975], ["Si", 0.6398, 0.0176, 0.756], ["Si", 0.7661, 0.7511, 0.4154], ["Si", 0.2965, 0.5653, 0.9906], ["O", 0.4345, 0.0839, 0.2109], ["O", 0.4606, 0.6133, 0.307], ["O", 0.5974, 0.2931, 0.6411], ["O", 0.1194, 0.1438, 0.8861], ["Si", 0.5897, 0.3051, 0.1328], ["O", 0.1087, 0.68, 0.2802], ["O", 0.0054, 0.8146, 0.051], ["Si", 0.7841, 0.817, 0.6668], ["O", 0.9066, 0.8742, 0.6475], ["O", 0.8397, 0.4578, 0.0261], ["O", 0.3544, 0.273, 0.3906], ["O", 0.6735, 0.8061, 0.3285], ["Si", 0.363, 0.5809, 0.733], ["O", 0.3135, 0.0493, 0.9238], ["O", 0.3, 0.3461, 0.594], ["O", 0.89, 0.7961, 0.3854], ["O", 0.615, 0.7845, 0.1138], ["O", 0.9455, 0.3128, 0.2348], ["O", 0.6284, 0.3899, 0.0251], ["O", 0.3511, 0.5516, 0.1385], ["Zr", 0.9233, 0.3226, 0.0681], ["O", 0.1094, 0.451, 0.5958], ["O", 0.9131, 0.1263, 0.8023], ["O", 0.2212, 0.1483, 0.5261], ["O", 0.7892, 0.6968, 0.7381], ["O", 0.3132, 0.7962, 0.1679], ["O", 0.0826, 0.3437, 0.0283]]}, "run_times": ["r²SCAN and HSE06 on the channel in our DFT code, 2 runs (3 to 12 atoms): 8 to 30 s each on 16 vCPUs (AMD EPYC, Intel Xeon).", "melt, quench and vibrations of the glass with PET-MAD, 6 runs (105 atoms): 2,096 to 2,919 s each on 4 vCPUs (AMD EPYC).", "r²SCAN relaxation of the glass in our DFT code, 6 runs (105 atoms): 147 to 298 s each on 16 vCPUs (AMD EPYC, Intel Xeon).", "levels of the glass in our DFT code, once with HSE06 and twice with dielectric-dependent PBE0, 6 runs (105 atoms): 172 to 448 s each on 16 vCPUs (AMD EPYC, Intel Xeon).", "melt and quench of the film with PET-MAD, 16 runs (132 atoms): 1,744 to 2,681 s each on 4 vCPUs (AMD EPYC).", "relaxation of the sheet on the film with PET-MAD and D3, 16 runs (168 atoms): 246 to 754 s each on 4 vCPUs (AMD EPYC, Intel Xeon).", "r²SCAN+rVV10 relaxation of the stack in our DFT code, 16 runs (168 atoms): 66 to 124 s each on 16 vCPUs (AMD EPYC, Intel Xeon)."]}